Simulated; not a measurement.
{"formula": "BiHfZrO6", "space_group": "Cmm2", "property": "elastic stiffness", "method": {"name": "r²SCAN, from the stresses under strains of about 1% with the atoms relaxed, at 0 K", "program": "dft", "known_error": "In our tests of r²SCAN on semiconductors and insulators without moments, the bulk modulus was typically 6% from the measured one (167 crystals), and the shear modulus 4%, mostly too high (57)."}, "notes": ["The constants are the independent ones, in Voigt's notation, with x along a and y in the plane of a and b.", "The first three moduli are a polycrystal's, as Hill's means of Reuss's and Voigt's bounds, and they give the sound speeds and the Debye temperature. The hydrostatic bulk modulus is a single crystal's, in the limit of zero pressure. The minimum conductivity is Cahill's estimate of what vibrations alone would carry in the same solid fully disordered, at high temperature, and isn't the crystal's.", "An elastically stable crystal can still have unstable vibrations.", "The values leave out spin–orbit coupling."], "caution": "Some of these results are doubtful; see the notes after them.", "values": {"bulk_modulus_GPa": 186, "shear_modulus_GPa": 80.8, "young_modulus_GPa": 212, "poisson_ratio": 0.31, "elastically_stable": true, "elastic_constants_GPa": {"C11": 399, "C12": 13.8, "C13": 149, "C22": 358, "C23": 118, "C33": 391, "C44": 58.8, "C55": 97.2, "C66": 30.5}, "density_g_per_cm3": 7.84, "hydrostatic_bulk_modulus_GPa": 183, "bulk_modulus_bounds_GPa": [183, 190], "shear_modulus_bounds_GPa": [66.5, 95.1], "universal_anisotropy_index": 2.2, "bulk_over_shear_modulus": 2.31, "young_moduli_along_x_y_z_GPa": [339, 320, 299], "linear_compressibilities_along_x_y_z_per_TPa": [2.02, 2.36, 1.08], "longitudinal_sound_speed_km_per_s": 6.13, "transverse_sound_speed_km_per_s": 3.21, "mean_sound_speed_km_per_s": 3.59, "debye_temperature_K": 449, "minimum_lattice_thermal_conductivity_W_per_m_K": 1.2}, "structure": {"cell": {"a": 6.924, "b": 7.049, "c": 9.979}, "sites": [["Bi", "2a", 0, 0, 0], ["Bi", "2b", 0, 0.5, 0.4992], ["Hf", "2a", 0, 0, 0.3345], ["Hf", "2b", 0, 0.5, 0.8337], ["Zr", "2a", 0, 0, 0.6664], ["Zr", "2b", 0, 0.5, 0.1636], ["O", "4d", 0.1936, 0, 0.4989], ["O", "4d", 0.2033, 0, 0.1883], ["O", "4d", 0.2042, 0, 0.8124], ["O", "4e", 0, 0.3028, 0.338], ["O", "4e", 0, 0.3055, 0.6625], ["O", "4e", 0, 0.3228, 0.9977]], "relaxed_in": "r²SCAN", "starting_structure": "a calculated one from the Alexandria database"}, "ground_state": {"method": "r²SCAN", "program": "dft", "energy_above_hull_meV_per_atom": 87, "magnetic_order": "none"}, "notes_on_the_results": {"notes": ["The crystal is so anisotropic that its polycrystal's shear modulus, and what follows from that, is only a rough guide.", "The remaining notes are on the crystal's structure and ground state.", "At its size, the gap in r²SCAN is typically 20 to 40% too narrow, by our tests, and can be under half the real one."]}, "run_times": {"this_property": ["r²SCAN relaxation in a fixed cell for the elastic constants, 7 runs (18 atoms, 216 k-points): from 27 s (1 step) to 2.9 min (9 steps) on 16 vCPUs (Intel Xeon), summing to 12 min."]}}